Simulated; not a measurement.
{"formula": "CaGa2Te4", "space_group": "I422", "property": "large polarons", "method": {"name": "r²SCAN+rVV10, by Fröhlich's model and Feynman's solution of it, from the band masses, the Born charges and the vibrations at Γ, with the response to a field in r²SCAN", "program": "dft", "known_error": "In our tests on six simple semiconductors and halides, the electrons' coupling lay within 20% of the value that follows from measurements in five (listed by Devreese, arXiv:cond-mat/0004497) and was half of it in CuCl (whose measured phonon we took from memory), and holes, edges of d or f bands and compounds of Pb, Bi or Po weren't tested."}, "notes": ["Spin–orbit coupling is left out. Where an edge is made of the levels of Te, other than s levels, it can change that carrier's mass severalfold, and the other values change with the mass.", "Masses are in electron masses, at the polar phonons' energy from each band edge, and α is the Fröhlich coupling. The model leaves out short-range forces, which can trap a carrier whatever its α.", "Here k is in the reciprocal vectors of the cell that is given.", "The remaining notes are on the crystal's structure and ground state.", "With spin–orbit coupling a gap in r²SCAN+rVV10 is usually too narrow, so it needn't be nearer the real one than the gap without."], "caution": "Some of these results are doubtful; see the notes after them.", "values": {"electron_frohlich_coupling": 0.559, "electron_polaron_binding_meV": 11, "electron_polaron_mass_m_e": 0.22, "hole_frohlich_coupling": 0.824, "hole_polaron_binding_meV": 17, "hole_polaron_mass_m_e": 0.35, "mean_longitudinal_polar_phonon_meV": 20}, "structure": {"cell": {"a": 8.061, "c": 6.657}, "sites": [["Ca", "2a", 0, 0, 0], ["Ga", "4c", 0, 0.5, 0], ["Te", "8j", 0.179, 0.679, 0.25]], "relaxed_in": "r²SCAN+rVV10", "starting_structure": "a calculated one from the Alexandria database"}, "ground_state": {"method": "r²SCAN+rVV10", "program": "dft", "energy_above_hull_meV_per_atom": 40, "magnetic_order": "none"}, "notes_on_the_results": {"notes": ["ε∞ is 9.28 and ε₀ is 16.6, and 1/ε∞ − 1/ε₀, as a mean over directions, is 0.0478. The longitudinal polar modes that screen most lie between 11 and 28 meV.", "Electrons, at the zone-boundary point k = (1, 0, 0): the conductivity mass is 0.20, and α uses ⟨√m⟩² = 0.20. Summed over the polar modes, α is 0.56, and with a mean phonon of 20 meV the length √(ħ/2mω) is 30.7 Å. The polaron is bound by 11.5 meV, and its mass is 0.22.", "Holes, at Γ: the conductivity mass is 0.28, and α uses ⟨√m⟩² = 0.42. Summed over the polar modes, α is 0.82, and with a mean phonon of 21 meV the length √(ħ/2mω) is 20.8 Å. The polaron is bound by 17.3 meV, and its mass is 0.35. With the band's anisotropy, the coupling is taken to add to the polaron's mass as α = 1.23 would in a round band. By direction and band, the masses run from about 0.11 to 1.3 or more, so one mass stands for them only roughly.", "With so narrow a calculated gap, ε∞ and a light band's mass can be far off, and the polarons' values with them.", "The remaining notes are on the crystal's structure and ground state.", "Another structure of this formula, one built by analogy with a form of SrGa₂Te₄, in space group Cccm, lies 18 meV per atom below the crystal.", "In r²SCAN+rVV10, a gap as narrow as this crystal's is often half the real one, or less."]}, "run_times": {"this_property": ["r²SCAN+rVV10 finite-difference Γ-point phonons with their ground state (7 atoms, 192 k-points): 82 s on 16 vCPUs (Intel Xeon).", "r²SCAN DFPT permittivity and Born charges with their ground state (7 atoms, 192 k-points, 8×8×8 k-mesh for the density and further k-points of its own for the field's response): 42 s on 16 vCPUs (AMD EPYC).", "r²SCAN+rVV10 single point with band energies, 2 runs (7 atoms, 5×5×5 k-mesh, bands at 49 k-points): 28 to 33 s each on 4 vCPUs (Intel Xeon).", "Together these used 37 vCPU-minutes."]}}